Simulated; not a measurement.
{"formula": "SrIrF6·2H2O", "space_group": "P2_1/c", "property": "effective masses", "method": {"name": "r²SCAN without spin–orbit coupling or phonons, as the bare bands' conductivity masses, averaged over each edge's carriers at 300 K", "program": "The DFT code and BoltzTraP2 26.3.1"}, "notes": ["A carrier's mass is the harmonic mean over directions.", "The distance to the next band is the least at one k-point, among the states within 0.1 eV of the edge.", "A density-of-states mass is that of one band with both spins which would hold as many carriers.", "Spin–orbit coupling on its heavy atoms can change the masses markedly.", "The moments are held in their order, which a real crystal may have lost at 300 K. Another order, even of nearly the same energy, can halve or double a heavy mass.", "Values are capped at 50 mₑ. A heavier mass is only rough, and the interpolation's noise can make it far too light.", "Coordinates of k are in the reciprocal axes of the conventional cell.", "The remaining notes are on the crystal's structure and ground state.", "The magnetic orders were compared without spin–orbit coupling, which is strong on Ir, and can change which is lowest.", "r²SCAN can choose the wrong magnetic order, or give one to a crystal that really has none."], "caution": "Some of these results are doubtful; see the notes after them.", "structure": {"cell": {"a": 6.024, "b": 9.692, "c": 11.803, "beta": 110.34}, "sites": [["Sr", "4e", 0.2362, 0.178, 0.0521], ["Ir", "4e", 0.1349, 0.5387, 0.2286], ["O", "4e", 0.192, 0.5878, 0.5888], ["O", "4e", 0.4336, 0.7023, 0.0109], ["H", "4e", 0.2128, 0.601, 0.6741], ["H", "4e", 0.2974, 0.6538, 0.5704], ["H", "4e", 0.3227, 0.6502, 0.9438], ["H", "4e", 0.5311, 0.1444, 0.4183], ["F", "4e", 0.0111, 0.1637, 0.1912], ["F", "4e", -0.0145, 0.6318, 0.0785], ["F", "4e", 0.1591, 0.5716, 0.8089], ["F", "4e", 0.2897, 0.0504, 0.8825], ["F", "4e", 0.2876, 0.0889, 0.6553], ["F", "4e", 0.4232, 0.6544, 0.2613]], "relaxed_in": "r²SCAN", "starting_structure": "a measured one from the Crystallography Open Database"}, "values": {"electron_mass_mₑ": "over 50", "electron_masses_by_direction_mₑ": {"at 2° from c": "over 50", "along b": "over 50", "at 2° from the normal to the bc plane": "over 50"}, "electron_density_of_states_mass_mₑ": 19, "effective_density_of_conduction_states_at_300_K_per_cm3": 2.1e+21, "conduction_bottom_at": "zone-boundary point k = (0.5, 0, 0)", "distance_to_the_next_conduction_band_of_its_spin_eV": 0.0, "distance_to_the_conduction_bottom_of_the_other_spin_eV": 2.54, "hole_mass_mₑ": 13, "hole_masses_by_direction_mₑ": {"along a": 6.5, "along b": 13, "normal to the ab plane": "over 50"}, "hole_density_of_states_mass_mₑ": 7.3, "effective_density_of_valence_states_at_300_K_per_cm3": 5e+20, "valence_top_at": "zone-boundary point k = (0.5, 0, 0)", "distance_to_the_next_valence_band_of_its_spin_eV": 0.0, "distance_to_the_valence_top_of_the_other_spin_eV": 0.26}, "ground_state": {"method": "r²SCAN", "program": "dft", "energy_above_hull_meV_per_atom": 96, "magnetic_order": "ferromagnetic", "kind_of_order_is_decided_in_this_method": false}, "notes_on_the_results": {"notes": ["Electrons, whose edge lies at the zone-boundary point k = (0.5, 0, 0): 69 mₑ at 2° from c, 190 along b and 1400 at 2° from the normal to the bc plane, with a harmonic mean of 150. Their density-of-states mass, that of one band with both spins which would hold as many carriers as all their valleys do, is 19.4 mₑ. At the edge's own wavevector, the next band of its spin lies 0.03 eV higher. Among the states within 0.1 eV of the edge, that vertical distance falls to zero. The other spin's edge lies about 2.54 eV higher.", "Holes, whose edge lies at the zone-boundary point k = (0.5, 0, 0): 6.49 mₑ along a, 12.6 along b and 300 normal to the ab plane, with a harmonic mean of 12.7. Their density-of-states mass, that of one band with both spins which would hold as many carriers as all their valleys do, is 7.33 mₑ. At the edge's own wavevector, the next band of its spin lies 0.01 eV lower. Among the states within 0.1 eV of the edge, that vertical distance falls to zero. The other spin's edge lies about 0.26 eV lower.", "The gap of these bands, 0.57 eV, is well under HSE06's, 2.20, so their edges may be other states than the real ones, or have other shapes.", "The remaining notes are on the crystal's structure and ground state.", "Learned potentials relaxed some other structures of this formula and put them higher, and DFT didn't calculate them, so one may still be lower.", "The magnetic order is undecided, since the lowest states are too close to rank with confidence.", "Without a U, the gap in r²SCAN of a compound with moments on an open d shell can be several times too narrow."], "on_the_method": {"known_error": "We have no test on magnets or on bands as narrow as its electrons' and holes', whose masses depend strongly on the functional, and whose real carriers often hop as small polarons."}}, "run_times": {"this_property": ["r²SCAN single point with band energies, 7 runs (56 atoms, 72 k-points, spin-polarised): from 48 s (bands at 1 k-point) to 3.0 min (bands at 160 k-points) on 16 vCPUs (AMD EPYC), summing to 14 min.", "BoltzTraP2, band interpolation and Boltzmann transport (56 atoms, 20 bands, 81 irreducible k-points): 5 s on 4 vCPUs (AMD EPYC).", "Together these used 3.7 vCPU-hours."]}}